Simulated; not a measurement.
{"material": "HfSn on 4H-SiC(000-1)", "family": "contacts to silicon carbide", "design": {"semiconductor": "4H-SiC", "face": "(000-1)", "contact": "HfSn"}, "name": "HfSn on 4H-SiC(000-1)", "semiconductor": "4H-SiC", "semiconductor_face": "(000-1)", "contact": "HfSn", "contact_structure": "relaxed from COD 2310242", "contact_space_group": "P2_13", "spin": "none, so any magnetic order is left out", "terminating_element": null, "segregated_element": null, "method": "Periodic cells of alternating semiconductor and contact, each with two interfaces and its own orientation of the contact, which takes the strain. The learned potential PET-MAD chose each cell's endings and arrangement. Our DFT code then relaxed all but the semiconductor's middle in r²SCAN (PAW, 480 eV). A barrier joins r²SCAN's Fermi level to the bulk's HSE06 band edges through the electrostatic potential in that middle, with spin–orbit coupling in the valence edge. It is the named face's, and the interface energy is the mean of that face's and the opposite one's. The interface energy is against the bulk semiconductor and the strained contact, whose strain energy is the learned potential's, at the chemical potentials given, which are in the middle of any range that is left free, and against the pure element for any added atoms. That with no reservoir has each cell at the potentials that favour it least, of those that the two crystals allow. A relaxation has settled once its forces are under 0.12 eV/Å and the next step promises under 0.03 eV, or once they are under 0.35 eV/Å and two steps have gained under 0.03 eV.", "check_against_measurements": {"summary": "This method failed its comparison with measurements on such contacts. Against 8 published barriers of cleanly laid or reacted contacts on bare 6H-SiC, it was 0.39 eV off (root mean square), and 0.18 eV too high on average. Seven more, on oxygen-covered 3C-SiC, were 0.71 eV too low. Over all 15, the difference between two contacts was 0.51 eV off, which is worse than the 0.41 eV of predicting none, and had the right sign in only 12 of 23 pairs that differ by 0.2 eV or more. Most compounds, and interface energies, are unchecked. The calculated gaps are 0.11 to 0.14 eV under the measured ones in Hara's thesis (Kyoto University). So these values are this method's, and aren't known to be a real contact's.", "properties": {}}, "notes": ["on this polar face the barrier is rough, as the potential's slope in the semiconductor's middle is followed in a straight line to the face", "every interface is clean and at 0 K; the search lets the outer 3 to 4 Å of each crystal mix, which for a reactive metal can take up most or all of the contact, as that may be only 11 Å thick", "the search is short and can miss the lowest arrangement, and the barriers have no image lowering or band bending", "the k-mesh is shifted to leave out the zone's centre, so states at a band's very edge aren't sampled; a negative barrier means that the Fermi level lies in the band, and its size is rough", "VASP supplied the band edges' small steps from the k-mesh to the true extrema, and the spin–orbit shift", "the search could add or remove outer atoms, so the element that meets the contact needn't be the one that usually ends this face"], "electron_barrier_eV": 1.19, "hole_barrier_eV": 1.94, "hse06_band_gap_eV": 3.14, "interface_energy_J_per_m2": 1.36, "interface_energy_with_no_reservoir_J_per_m2": 1.64, "values_are": "means over the cells", "cells_without_a_result": 0, "barrier_standard_error_eV": 0.19, "barrier_standard_error_is": "from the 0.27 eV by which such a contact's cells usually scatter", "chemical_potentials_against_the_elements_eV": {"Si": -0.36, "C": -0.36, "Hf": -0.36, "Sn": -0.36}, "cells": [{"contact_face": "(111)", "contact_strains_percent": [2.0, 2.0], "area_angstrom2": 57.4, "formula": "C63Hf22Si64Sn16", "electron_barrier_eV": 1.05, "hole_barrier_eV": 2.08, "interface_energy_J_per_m2": 1.28, "rough_electron_barrier_at_the_opposite_face_eV": 0.94, "k_mesh": [4, 4, 1], "largest_force_eV_per_angstrom": 0.046, "relaxation_settled": true, "thickest_mixed_layer_angstrom": 0.0, "contact_atoms": 38, "contact_atoms_over_3.6_angstrom_from_the_semiconductors": 23, "structure_from_the_learned_potential": {"lattice_angstrom": [[-7.689, -2.664, 0.0], [-1.538, -7.991, 0.0], [-1.658, 2.621, 37.254]], "species": ["Hf", "Hf", "Hf", "Hf", "Sn", "Sn", "Sn", "Sn", "Hf", "Hf", "Hf", "Hf", "Si", "Si", "Si", "Si", "Si", "Si", "Si", "Si", "C", "C", "C", "C", "C", "C", "C", "Si", "Si", "Si", "Si", "Si", "Si", "Si", "C", "C", "C", "C", "C", "C", "C", "Si", "Si", "Si", "Si", "Si", "Si", "Si", "C", "C", "C", "C", "C", "C", "C", "Si", "Si", "Si", "Si", "Si", "Si", "Si", "C", "C", "C", "C", "C", "C", "C", "Si", "Si", "Si", "Si", "Si", "Si", "Si", "C", "C", "C", "C", "C", "C", "C", "Si", "Si", "Si", "Si", "Si", "Si", "Si", "C", "C", "C", "C", "C", "C", "C", "Si", "Si", "Si", "Si", "Si", "Si", "Si", "C", "C", "C", "C", "C", "C", "C", "Si", "Si", "Si", "Si", "Si", "Si", "Si", "C", "C", "C", "C", "C", "C", "C", "Si", "Si", "Si", "Si", "Si", "Si", "Si", "C", "C", "C", "C", "C", "C", "C", "Hf", "Hf", "Hf", "Hf", "Hf", "Hf", "Sn", "Sn", "Sn", "Sn", "Hf", "Hf", "Hf", "Sn", "Hf", "Sn", "Sn", "Sn", "Hf", "Hf", "Hf", "Sn", "Hf", "Sn", "Sn", "Sn"], "cartesian_positions_angstrom": [[-6.082, -3.014, -15.632], [-5.098, -6.422, -15.646], [-2.646, -3.87, -15.632], [-1.531, -0.885, -14.958], [-7.683, -7.984, -14.751], [-3.791, -2.017, -13.649], [-2.933, -6.35, -13.653], [-7.107, -4.938, -13.658], [-1.526, -4.098, -12.504], [-5.855, -7.275, -12.5], [-7.986, -9.918, -12.503], [-4.609, -4.433, -12.462], [-1.531, -0.882, -12.293], [-7.689, -7.988, -10.459], [-6.164, -5.333, -10.41], [-4.613, -2.645, -10.411], [-3.06, -5.334, -10.411], [-1.544, -2.551, -10.317], [-0.088, -0.06, -10.312], [-4.513, -8.038, -10.315], [-6.123, -7.135, -9.845], [-7.731, -9.771, -9.843], [-1.523, -4.396, -9.845], [-4.613, -4.437, -9.8], [-7.668, -4.459, -9.681], [-3.104, -1.78, -9.683], [-3.066, -7.074, -9.682], [-7.701, -9.763, -7.903], [-6.145, -7.111, -7.904], [-1.531, -4.426, -7.904], [-4.614, -4.436, -7.89], [-3.084, -1.78, -7.824], [-7.679, -4.442, -7.822], [-3.076, -7.09, -7.823], [-7.68, -6.229, -7.265], [-6.168, -8.876, -7.266], [-1.529, -6.197, -7.265], [-4.629, -6.208, -7.257], [-6.14, -3.537, -7.257], [-3.072, -3.565, -7.257], [-1.538, -0.886, -7.231], [-3.073, -3.558, -5.352], [-1.538, -0.886, -5.339], [-1.532, -6.207, -5.355], [-7.686, -6.221, -5.355], [-6.144, -3.545, -5.352], [-6.159, -8.876, -5.356], [-4.622, -6.212, -5.351], [-1.535, -4.438, -4.723], [-7.684, -4.44, -4.728], [-7.691, -9.764, -4.723], [-6.152, -7.104, -4.723], [-4.612, -4.438, -4.724], [-3.08, -1.777, -4.728], [-3.075, -7.096, -4.728], [-1.538, -4.44, -2.832], [-7.69, -4.44, -2.832], [-7.69, -9.767, -2.832], [-6.152, -7.103, -2.832], [-4.614, -4.44, -2.832], [-3.076, -1.776, -2.832], [-3.076, -7.103, -2.832], [-7.69, -7.991, -2.209], [-6.152, -5.327, -2.209], [-4.614, -2.664, -2.209], [-4.614, -7.991, -2.209], [-3.076, -5.327, -2.209], [-1.538, -2.664, -2.209], [0.0, 0.0, -2.209], [-7.69, -7.991, -0.315], [-6.152, -5.327, -0.315], [-4.614, -2.664, -0.315], [-4.614, -7.991, -0.315], [-3.076, -5.327, -0.315], [-1.538, -2.664, -0.315], [0.0, 0.0, -0.315], [-1.538, -4.44, 0.315], [-7.69, -4.44, 0.315], [-7.69, -9.767, 0.315], [-6.152, -7.103, 0.315], [-4.614, -4.44, 0.315], [-3.076, -1.776, 0.315], [-3.076, -7.103, 0.315], [-1.538, -4.44, 2.203], [-7.69, -4.44, 2.203], [-7.69, -9.767, 2.203], [-6.152, -7.103, 2.203], [-4.614, -4.44, 2.203], [-3.076, -1.776, 2.203], [-3.076, -7.103, 2.203], [-3.076, -3.552, 2.826], [-1.538, -0.888, 2.826], [-1.538, -6.215, 2.826], [-7.69, -6.215, 2.826], [-6.152, -3.552, 2.826], [-6.152, -8.879, 2.826], [-4.614, -6.215, 2.826], [-3.075, -3.552, 4.721], [-1.54, -0.887, 4.719], [-1.536, -6.216, 4.718], [-7.693, -6.215, 4.716], [-6.152, -3.555, 4.718], [-6.152, -8.883, 4.716], [-4.612, -6.214, 4.714], [-1.539, -4.442, 5.361], [-7.692, -4.438, 5.356], [-7.689, -9.773, 5.357], [-6.152, -7.104, 5.34], [-4.613, -4.442, 5.36], [-3.077, -1.776, 5.361], [-3.073, -7.1, 5.355], [-6.15, -7.104, 7.206], [-3.075, -7.093, 7.232], [-7.685, -9.78, 7.234], [-7.699, -4.442, 7.234], [-4.614, -4.448, 7.238], [-1.539, -4.444, 7.244], [-3.076, -1.774, 7.243], [-7.672, -8.004, 7.836], [-4.613, -7.972, 7.844], [-6.166, -5.337, 7.849], [-1.538, -2.667, 7.868], [-4.613, -2.676, 7.876], [-1.544, -7.991, 7.876], [-3.078, -5.328, 7.888], [-7.671, -8.008, 9.71], [-4.606, -7.934, 9.725], [-6.148, -5.359, 9.727], [-1.576, -2.682, 9.758], [-1.544, -7.985, 9.769], [-4.573, -2.706, 9.768], [-3.104, -5.3, 9.796], [-3.068, -1.706, 10.343], [-1.498, -4.47, 10.358], [-7.701, -4.449, 10.406], [-7.681, -9.78, 10.411], [-6.143, -7.111, 10.444], [-4.666, -4.489, 10.431], [-3.085, -7.076, 10.466], [-6.079, -8.989, 12.024], [-7.686, -6.222, 12.068], [-1.562, -0.884, 12.1], [-6.18, -3.617, 12.063], [-1.514, -6.089, 12.08], [-4.596, -6.165, 12.514], [-2.821, -3.345, 12.978], [-7.061, -7.812, 14.403], [-2.35, -7.447, 14.464], [-5.054, -3.728, 14.741], [-7.7, -4.91, 15.025], [-3.102, -1.342, 15.212], [-2.168, -4.669, 15.455], [-4.747, -6.348, 16.161], [-7.855, -9.791, 16.593], [-0.95, -0.712, 17.435], [-3.816, -3.08, 17.535], [-7.861, -7.001, 17.492], [-5.231, -8.215, 18.449], [-2.761, -5.733, 18.428], [-6.176, -4.814, 18.423], [-7.802, -9.793, 19.47], [-1.646, -2.705, 19.598], [-4.004, -4.033, 20.504], [-7.014, -6.739, 20.508], [-3.155, -7.99, 20.495]]}, "structure_relaxed_in_r2scan": {"lattice_angstrom": [[-7.689, -2.664, 0.0], [-1.538, -7.991, 0.0], [-1.739, 2.573, 37.473]], "species": ["Hf", "Hf", "Hf", "Hf", "Sn", "Sn", "Sn", "Sn", "Hf", "Hf", "Hf", "Hf", "Si", "Si", "Si", "Si", "Si", "Si", "Si", "Si", "C", "C", "C", "C", "C", "C", "C", "Si", "Si", "Si", "Si", "Si", "Si", "Si", "C", "C", "C", "C", "C", "C", "C", "Si", "Si", "Si", "Si", "Si", "Si", "Si", "C", "C", "C", "C", "C", "C", "C", "Si", "Si", "Si", "Si", "Si", "Si", "Si", "C", "C", "C", "C", "C", "C", "C", "Si", "Si", "Si", "Si", "Si", "Si", "Si", "C", "C", "C", "C", "C", "C", "C", "Si", "Si", "Si", "Si", "Si", "Si", "Si", "C", "C", "C", "C", "C", "C", "C", "Si", "Si", "Si", "Si", "Si", "Si", "Si", "C", "C", "C", "C", "C", "C", "C", "Si", "Si", "Si", "Si", "Si", "Si", "Si", "C", "C", "C", "C", "C", "C", "C", "Si", "Si", "Si", "Si", "Si", "Si", "Si", "C", "C", "C", "C", "C", "C", "C", "Hf", "Hf", "Hf", "Hf", "Hf", "Hf", "Sn", "Sn", "Sn", "Sn", "Hf", "Hf", "Hf", "Sn", "Hf", "Sn", "Sn", "Sn", "Hf", "Hf", "Hf", "Sn", "Hf", "Sn", "Sn", "Sn"], "cartesian_positions_angstrom": [[-6.066, -2.98, -15.732], [-5.106, -6.401, -15.719], [-2.628, -3.886, -15.704], [-1.53, -0.867, -14.976], [-7.686, -7.99, -14.786], [-3.744, -2.076, -13.68], [-2.99, -6.35, -13.675], [-7.082, -4.88, -13.69], [-1.502, -4.136, -12.527], [-5.857, -7.29, -12.553], [-7.967, -9.937, -12.544], [-4.612, -4.429, -12.389], [-1.533, -0.876, -12.329], [-7.68, -7.991, -10.483], [-6.184, -5.347, -10.429], [-4.608, -2.628, -10.423], [-3.043, -5.349, -10.425], [-1.562, -2.557, -10.345], [-0.077, -0.079, -10.343], [-4.519, -8.016, -10.34], [-6.129, -7.134, -9.813], [-7.728, -9.769, -9.825], [-1.517, -4.404, -9.83], [-4.612, -4.441, -9.815], [-7.679, -4.474, -9.682], [-3.105, -1.766, -9.683], [-3.052, -7.083, -9.685], [-7.703, -9.767, -7.901], [-6.148, -7.115, -7.897], [-1.529, -4.429, -7.902], [-4.614, -4.44, -7.91], [-3.087, -1.778, -7.834], [-7.682, -4.45, -7.834], [-3.073, -7.093, -7.835], [-7.682, -6.23, -7.25], [-6.169, -8.881, -7.253], [-1.53, -6.201, -7.255], [-4.625, -6.21, -7.256], [-6.141, -3.545, -7.257], [-3.074, -3.565, -7.258], [-1.537, -0.888, -7.227], [-3.074, -3.56, -5.359], [-1.538, -0.888, -5.344], [-1.533, -6.209, -5.356], [-7.687, -6.223, -5.354], [-6.145, -3.547, -5.359], [-6.16, -8.879, -5.355], [-4.621, -6.212, -5.358], [-1.537, -4.439, -4.719], [-7.685, -4.442, -4.724], [-7.692, -9.767, -4.719], [-6.151, -7.106, -4.719], [-4.614, -4.44, -4.721], [-3.08, -1.779, -4.724], [-3.077, -7.098, -4.724], [-1.538, -4.44, -2.832], [-7.69, -4.44, -2.832], [-7.69, -9.767, -2.832], [-6.152, -7.103, -2.832], [-4.614, -4.44, -2.832], [-3.076, -1.776, -2.832], [-3.076, -7.103, -2.832], [-7.69, -7.991, -2.209], [-6.152, -5.327, -2.209], [-4.614, -2.664, -2.209], [-4.614, -7.991, -2.209], [-3.076, -5.327, -2.209], [-1.538, -2.664, -2.209], [0.0, 0.0, -2.209], [-7.69, -7.991, -0.315], [-6.152, -5.327, -0.315], [-4.614, -2.664, -0.315], [-4.614, -7.991, -0.315], [-3.076, -5.327, -0.315], [-1.538, -2.664, -0.315], [0.0, 0.0, -0.315], [-1.538, -4.44, 0.315], [-7.69, -4.44, 0.315], [-7.69, -9.767, 0.315], [-6.152, -7.103, 0.315], [-4.614, -4.44, 0.315], [-3.076, -1.776, 0.315], [-3.076, -7.103, 0.315], [-1.538, -4.44, 2.203], [-7.69, -4.44, 2.203], [-7.69, -9.767, 2.203], [-6.152, -7.103, 2.203], [-4.614, -4.44, 2.203], [-3.076, -1.776, 2.203], [-3.076, -7.103, 2.203], [-3.076, -3.552, 2.826], [-1.538, -0.888, 2.826], [-1.538, -6.215, 2.826], [-7.69, -6.215, 2.826], [-6.152, -3.552, 2.826], [-6.152, -8.879, 2.826], [-4.614, -6.215, 2.826], [-3.075, -3.552, 4.725], [-1.539, -0.887, 4.724], [-1.536, -6.216, 4.722], [-7.692, -6.214, 4.721], [-6.153, -3.554, 4.721], [-6.151, -8.882, 4.721], [-4.611, -6.214, 4.72], [-1.538, -4.441, 5.359], [-7.693, -4.437, 5.355], [-7.688, -9.773, 5.354], [-6.151, -7.102, 5.338], [-4.614, -4.439, 5.357], [-3.076, -1.776, 5.36], [-3.071, -7.1, 5.354], [-6.151, -7.102, 7.217], [-3.073, -7.092, 7.244], [-7.686, -9.78, 7.243], [-7.7, -4.439, 7.246], [-4.618, -4.444, 7.25], [-1.54, -4.442, 7.254], [-3.078, -1.774, 7.256], [-7.672, -8.006, 7.833], [-4.612, -7.971, 7.841], [-6.17, -5.335, 7.849], [-1.538, -2.664, 7.877], [-4.616, -2.672, 7.884], [-1.541, -7.989, 7.882], [-3.081, -5.324, 7.883], [-7.678, -8.008, 9.71], [-4.608, -7.953, 9.724], [-6.162, -5.338, 9.737], [-1.576, -2.686, 9.779], [-1.54, -7.987, 9.785], [-4.592, -2.706, 9.791], [-3.095, -5.296, 9.796], [-3.081, -1.72, 10.347], [-1.492, -4.477, 10.347], [-7.701, -4.439, 10.428], [-7.684, -9.772, 10.429], [-6.154, -7.106, 10.403], [-4.672, -4.479, 10.419], [-3.086, -7.088, 10.436], [-6.074, -8.926, 12.04], [-7.688, -6.222, 12.082], [-1.573, -0.918, 12.109], [-6.211, -3.589, 12.193], [-1.549, -6.126, 12.103], [-4.602, -6.134, 12.311], [-2.864, -3.396, 13.086], [-7.252, -7.889, 14.425], [-2.496, -7.49, 14.476], [-5.197, -3.996, 14.962], [-7.994, -4.991, 14.956], [-3.317, -1.416, 15.262], [-2.319, -4.798, 15.596], [-4.745, -6.542, 16.329], [-7.964, -9.861, 16.651], [-1.07, -0.818, 17.493], [-3.835, -3.123, 17.645], [-7.95, -7.063, 17.61], [-5.315, -8.301, 18.601], [-2.84, -5.808, 18.593], [-6.241, -4.862, 18.468], [-7.884, -9.846, 19.571], [-1.725, -2.763, 19.787], [-4.138, -4.094, 20.607], [-7.028, -6.756, 20.637], [-3.254, -8.018, 20.654]]}}, {"contact_face": "(111)", "contact_strains_percent": [2.0, 2.0], "area_angstrom2": 57.4, "formula": "C64Hf20Si64Sn16", "electron_barrier_eV": 1.33, "hole_barrier_eV": 1.81, "interface_energy_J_per_m2": 1.45, "rough_electron_barrier_at_the_opposite_face_eV": 1.01, "k_mesh": [4, 4, 1], "largest_force_eV_per_angstrom": 0.062, "relaxation_settled": true, "thickest_mixed_layer_angstrom": 0.2, "contact_atoms": 36, "contact_atoms_over_3.6_angstrom_from_the_semiconductors": 21, "structure_from_the_learned_potential": {"lattice_angstrom": [[6.152, 5.327, 0.0], [-7.689, 2.664, 0.0], [1.177, -2.385, 37.138]], "species": ["Hf", "Hf", "Hf", "Sn", "Hf", "Sn", "Sn", "Sn", "Hf", "Hf", "Hf", "C", "Si", "Si", "Si", "Si", "Si", "Si", "Si", "C", "C", "C", "C", "C", "C", "C", "Si", "Si", "Si", "Si", "Si", "Si", "Si", "C", "C", "C", "C", "C", "C", "C", "Si", "Si", "Si", "Si", "Si", "Si", "Si", "C", "C", "C", "C", "C", "C", "C", "Si", "Si", "Si", "Si", "Si", "Si", "Si", "C", "C", "C", "C", "C", "C", "C", "Si", "Si", "Si", "Si", "Si", "Si", "Si", "C", "C", "C", "C", "C", "C", "C", "Si", "Si", "Si", "Si", "Si", "Si", "Si", "C", "C", "C", "C", "C", "C", "C", "Si", "Si", "Si", "Si", "Si", "Si", "Si", "C", "C", "C", "C", "C", "C", "C", "Si", "Si", "Si", "Si", "Si", "Si", "Si", "C", "C", "C", "C", "C", "C", "C", "Si", "Si", "Si", "Si", "Si", "Si", "Si", "C", "C", "C", "C", "C", "C", "C", "Hf", "Hf", "Hf", "Hf", "Si", "Sn", "Hf", "Sn", "Sn", "Sn", "Hf", "Hf", "Hf", "Sn", "Hf", "Sn", "Sn", "Sn", "Hf", "Hf", "Hf", "Sn", "Hf", "Sn", "Sn", "Sn"], "cartesian_positions_angstrom": [[-0.723, 4.537, -15.475], [4.814, 4.716, -15.46], [-4.39, 4.146, -15.468], [0.317, 1.809, -14.599], [2.01, 6.188, -14.074], [-2.478, 3.182, -13.407], [-0.816, 6.448, -13.247], [3.658, 3.269, -13.061], [-1.439, 0.637, -12.483], [0.461, 3.809, -12.46], [-5.79, 3.618, -12.384], [2.556, 5.142, -12.245], [-1.528, 2.7, -10.453], [2.916, 5.256, -10.412], [-1.498, 7.965, -10.384], [-0.044, 5.398, -10.382], [-3.124, 5.356, -10.383], [-4.533, 2.615, -10.365], [1.582, 2.663, -10.312], [-1.59, 0.866, -9.912], [0.008, 3.572, -9.813], [-6.122, 3.536, -9.777], [-3.035, 3.573, -9.766], [-1.578, 6.219, -9.742], [1.506, 6.216, -9.693], [3.075, 3.554, -9.678], [-1.55, 0.886, -7.935], [0.001, 3.566, -7.89], [-6.136, 3.545, -7.878], [-3.059, 3.559, -7.869], [-1.549, 6.22, -7.853], [1.529, 6.216, -7.834], [3.081, 3.552, -7.82], [-0.007, 1.775, -7.307], [-3.066, 1.776, -7.271], [4.613, 4.458, -7.25], [-1.53, 4.444, -7.249], [-0.009, 7.109, -7.243], [-4.606, 4.433, -7.245], [1.531, 4.436, -7.237], [-0.005, 1.777, -5.373], [1.533, 4.438, -5.343], [-4.612, 4.436, -5.346], [4.616, 4.45, -5.348], [-3.068, 1.777, -5.358], [-1.536, 4.441, -5.348], [-0.003, 7.109, -5.346], [-6.157, 3.558, -4.728], [3.078, 3.553, -4.725], [-3.074, 3.55, -4.724], [-1.539, 6.217, -4.723], [-1.535, 0.893, -4.726], [-0.002, 3.548, -4.726], [1.54, 6.219, -4.727], [-6.152, 3.552, -2.832], [3.076, 3.552, -2.832], [-3.076, 3.552, -2.832], [-1.538, 6.215, -2.832], [-1.538, 0.888, -2.832], [0.0, 3.552, -2.832], [1.538, 6.215, -2.832], [-4.614, 2.664, -2.209], [-3.076, 5.327, -2.209], [-1.538, 2.664, -2.209], [0.0, 5.327, -2.209], [0.0, 0.0, -2.209], [1.538, 2.664, -2.209], [3.076, 5.327, -2.209], [-4.614, 2.664, -0.315], [-3.076, 5.327, -0.315], [-1.538, 2.664, -0.315], [0.0, 5.327, -0.315], [0.0, 0.0, -0.315], [1.538, 2.664, -0.315], [3.076, 5.327, -0.315], [-6.152, 3.552, 0.315], [3.076, 3.552, 0.315], [-3.076, 3.552, 0.315], [-1.538, 6.215, 0.315], [-1.538, 0.888, 0.315], [0.0, 3.552, 0.315], [1.538, 6.215, 0.315], [-6.152, 3.552, 2.203], [3.076, 3.552, 2.203], [-3.076, 3.552, 2.203], [-1.538, 6.215, 2.203], [-1.538, 0.888, 2.203], [0.0, 3.552, 2.203], [1.538, 6.215, 2.203], [0.0, 1.776, 2.826], [1.538, 4.44, 2.826], [-4.614, 4.44, 2.826], [4.614, 4.44, 2.826], [-3.076, 1.776, 2.826], [-1.538, 4.44, 2.826], [0.0, 7.103, 2.826], [-0.002, 1.773, 4.72], [1.539, 4.44, 4.717], [-4.618, 4.44, 4.719], [4.616, 4.439, 4.72], [-3.073, 1.774, 4.718], [-1.54, 4.442, 4.717], [0.002, 7.102, 4.726], [-6.154, 3.55, 5.362], [3.076, 3.553, 5.353], [-3.081, 3.551, 5.346], [-1.538, 6.215, 5.36], [-1.539, 0.883, 5.359], [-0.002, 3.551, 5.343], [1.547, 6.213, 5.36], [-0.004, 3.556, 7.219], [-3.085, 3.549, 7.222], [3.077, 3.554, 7.233], [1.556, 6.199, 7.246], [-1.536, 0.875, 7.248], [-6.167, 3.552, 7.251], [-1.536, 6.219, 7.251], [-1.55, 2.663, 7.831], [1.532, 2.679, 7.845], [0.014, 5.324, 7.846], [-3.085, 5.313, 7.851], [-4.618, 2.657, 7.862], [-0.006, 0.002, 7.893], [3.096, 5.312, 7.911], [-1.548, 2.676, 9.708], [1.53, 2.727, 9.731], [0.032, 5.328, 9.732], [-4.652, 2.638, 9.74], [-3.07, 5.347, 9.742], [-1.54, 7.961, 9.817], [3.141, 5.251, 9.838], [-1.515, 6.177, 10.329], [-6.177, 3.603, 10.356], [-0.045, 3.566, 10.388], [1.603, 6.194, 10.399], [-3.075, 3.545, 10.43], [-1.505, 0.931, 10.458], [3.092, 3.49, 10.488], [-4.7, 4.239, 11.968], [0.073, 2.016, 12.095], [-1.488, 4.774, 12.084], [-2.902, 1.794, 12.103], [1.161, 5.562, 12.256], [-0.406, 7.416, 13.216], [3.033, 4.024, 13.446], [-3.261, 3.99, 14.418], [0.22, 3.987, 14.466], [-1.429, 0.877, 14.494], [1.837, 6.581, 15.232], [1.421, 1.459, 15.29], [-1.607, 6.169, 15.495], [3.108, 3.881, 16.383], [-1.528, 2.969, 16.695], [-4.317, 3.229, 17.514], [0.19, 5.206, 17.576], [-0.335, 0.44, 17.562], [1.495, 2.602, 18.524], [-2.665, 5.706, 18.508], [2.868, 5.939, 18.522], [-1.486, 2.963, 19.574], [0.058, 7.426, 19.697], [4.9, 5.039, 20.675], [-4.421, 4.421, 20.733], [1.226, 4.814, 20.692]]}, "structure_relaxed_in_r2scan": {"lattice_angstrom": [[6.152, 5.327, 0.0], [-7.689, 2.664, 0.0], [1.21, -2.354, 37.216]], "species": ["Hf", "Hf", "Hf", "Sn", "Hf", "Sn", "Sn", "Sn", "Hf", "Hf", "Hf", "C", "Si", "Si", "Si", "Si", "Si", "Si", "Si", "C", "C", "C", "C", "C", "C", "C", "Si", "Si", "Si", "Si", "Si", "Si", "Si", "C", "C", "C", "C", "C", "C", "C", "Si", "Si", "Si", "Si", "Si", "Si", "Si", "C", "C", "C", "C", "C", "C", "C", "Si", "Si", "Si", "Si", "Si", "Si", "Si", "C", "C", "C", "C", "C", "C", "C", "Si", "Si", "Si", "Si", "Si", "Si", "Si", "C", "C", "C", "C", "C", "C", "C", "Si", "Si", "Si", "Si", "Si", "Si", "Si", "C", "C", "C", "C", "C", "C", "C", "Si", "Si", "Si", "Si", "Si", "Si", "Si", "C", "C", "C", "C", "C", "C", "C", "Si", "Si", "Si", "Si", "Si", "Si", "Si", "C", "C", "C", "C", "C", "C", "C", "Si", "Si", "Si", "Si", "Si", "Si", "Si", "C", "C", "C", "C", "C", "C", "C", "Hf", "Hf", "Hf", "Hf", "Si", "Sn", "Hf", "Sn", "Sn", "Sn", "Hf", "Hf", "Hf", "Sn", "Hf", "Sn", "Sn", "Sn", "Hf", "Hf", "Hf", "Sn", "Hf", "Sn", "Sn", "Sn"], "cartesian_positions_angstrom": [[-0.749, 4.525, -15.517], [4.789, 4.715, -15.479], [-4.385, 4.112, -15.465], [0.334, 1.826, -14.64], [2.054, 6.142, -14.119], [-2.504, 3.172, -13.454], [-0.78, 6.472, -13.376], [3.669, 3.245, -13.058], [-1.485, 0.641, -12.494], [0.459, 3.82, -12.438], [-5.811, 3.593, -12.404], [2.501, 5.089, -12.239], [-1.509, 2.689, -10.452], [2.898, 5.233, -10.412], [-1.507, 7.979, -10.398], [-0.046, 5.391, -10.39], [-3.126, 5.352, -10.413], [-4.52, 2.607, -10.387], [1.571, 2.641, -10.311], [-1.596, 0.86, -9.893], [0.015, 3.563, -9.781], [-6.114, 3.52, -9.764], [-3.03, 3.566, -9.773], [-1.579, 6.225, -9.754], [1.504, 6.211, -9.697], [3.066, 3.538, -9.673], [-1.557, 0.875, -7.928], [0.005, 3.563, -7.877], [-6.135, 3.54, -7.872], [-3.059, 3.557, -7.88], [-1.55, 6.218, -7.866], [1.527, 6.215, -7.841], [3.077, 3.549, -7.827], [-0.008, 1.769, -7.298], [-3.07, 1.776, -7.264], [4.612, 4.449, -7.241], [-1.531, 4.443, -7.246], [-0.011, 7.102, -7.238], [-4.606, 4.43, -7.238], [1.534, 4.436, -7.225], [-0.006, 1.773, -5.372], [1.532, 4.438, -5.341], [-4.61, 4.434, -5.346], [4.614, 4.447, -5.348], [-3.069, 1.775, -5.359], [-1.536, 4.441, -5.352], [-0.004, 7.105, -5.347], [-6.156, 3.555, -4.726], [3.076, 3.551, -4.722], [-3.072, 3.548, -4.722], [-1.54, 6.216, -4.72], [-1.536, 0.891, -4.723], [-0.004, 3.546, -4.724], [1.539, 6.219, -4.723], [-6.152, 3.552, -2.832], [3.076, 3.552, -2.832], [-3.076, 3.552, -2.832], [-1.538, 6.215, -2.832], [-1.538, 0.888, -2.832], [0.0, 3.552, -2.832], [1.538, 6.215, -2.832], [-4.614, 2.664, -2.209], [-3.076, 5.327, -2.209], [-1.538, 2.664, -2.209], [0.0, 5.327, -2.209], [0.0, 0.0, -2.209], [1.538, 2.664, -2.209], [3.076, 5.327, -2.209], [-4.614, 2.664, -0.315], [-3.076, 5.327, -0.315], [-1.538, 2.664, -0.315], [0.0, 5.327, -0.315], [0.0, 0.0, -0.315], [1.538, 2.664, -0.315], [3.076, 5.327, -0.315], [-6.152, 3.552, 0.315], [3.076, 3.552, 0.315], [-3.076, 3.552, 0.315], [-1.538, 6.215, 0.315], [-1.538, 0.888, 0.315], [0.0, 3.552, 0.315], [1.538, 6.215, 0.315], [-6.152, 3.552, 2.203], [3.076, 3.552, 2.203], [-3.076, 3.552, 2.203], [-1.538, 6.215, 2.203], [-1.538, 0.888, 2.203], [0.0, 3.552, 2.203], [1.538, 6.215, 2.203], [0.0, 1.776, 2.826], [1.538, 4.44, 2.826], [-4.614, 4.44, 2.826], [4.614, 4.44, 2.826], [-3.076, 1.776, 2.826], [-1.538, 4.44, 2.826], [0.0, 7.103, 2.826], [-0.002, 1.774, 4.723], [1.539, 4.44, 4.72], [-4.618, 4.44, 4.722], [4.615, 4.44, 4.723], [-3.072, 1.774, 4.72], [-1.54, 4.443, 4.721], [0.001, 7.104, 4.728], [-6.154, 3.553, 5.362], [3.075, 3.554, 5.352], [-3.08, 3.551, 5.344], [-1.538, 6.217, 5.361], [-1.538, 0.885, 5.36], [-0.001, 3.551, 5.346], [1.546, 6.215, 5.356], [0.001, 3.558, 7.23], [-3.084, 3.554, 7.227], [3.078, 3.554, 7.241], [1.557, 6.205, 7.248], [-1.534, 0.878, 7.255], [-6.165, 3.555, 7.259], [-1.537, 6.222, 7.26], [-1.549, 2.667, 7.84], [1.536, 2.679, 7.862], [0.017, 5.326, 7.845], [-3.087, 5.315, 7.853], [-4.615, 2.663, 7.862], [-0.005, 0.006, 7.896], [3.093, 5.315, 7.905], [-1.541, 2.686, 9.717], [1.539, 2.732, 9.76], [0.016, 5.344, 9.732], [-4.651, 2.653, 9.742], [-3.072, 5.361, 9.75], [-1.545, 7.968, 9.826], [3.13, 5.267, 9.836], [-1.528, 6.186, 10.321], [-6.173, 3.596, 10.368], [-0.038, 3.571, 10.39], [1.589, 6.209, 10.389], [-3.081, 3.562, 10.434], [-1.513, 0.938, 10.459], [3.1, 3.51, 10.486], [-4.773, 4.172, 12.041], [0.031, 2.016, 12.131], [-1.46, 4.769, 12.11], [-2.897, 1.838, 12.096], [1.165, 5.626, 12.263], [-0.453, 7.381, 13.312], [3.035, 4.015, 13.457], [-3.28, 4.005, 14.431], [0.225, 4.019, 14.476], [-1.464, 0.895, 14.524], [1.808, 6.604, 15.261], [1.402, 1.483, 15.306], [-1.623, 6.131, 15.583], [3.073, 3.883, 16.417], [-1.532, 2.977, 16.716], [-4.325, 3.279, 17.538], [0.222, 5.183, 17.621], [-0.327, 0.451, 17.612], [1.495, 2.588, 18.619], [-2.677, 5.711, 18.564], [2.896, 6.0, 18.527], [-1.478, 3.001, 19.63], [0.053, 7.419, 19.712], [4.913, 5.056, 20.725], [-4.41, 4.394, 20.802], [1.274, 4.832, 20.743]]}}], "notes_on_the_results": {"notes": ["the search could add or remove atoms at the chemical potentials given, as if from a reservoir, and the interface energy includes what that gained; had the two crystals been their only source, with pure elements left over, the same cells would give 1.64 J/m², or less if those elements reacted in turn"]}, "run_times": ["structure search with the learned potential PET-MAD, 2 runs (164 to 165 atoms): 698 to 820 s each on 16 vCPUs (AMD EPYC).", "r²SCAN relaxation in our DFT code, 2 runs (164 to 165 atoms): 174 to 249 s each on 16 vCPUs (AMD EPYC).", "r²SCAN single point in our DFT code (165 atoms): 774 s on 16 vCPUs (AMD EPYC).", "r²SCAN single point in our DFT code (164 atoms): 207 s on 16 vCPUs (Intel Xeon)."]}